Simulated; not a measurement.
{"material": "A free film of tetragonal (P4₂/nmc) ZrO2 with (101) faces, 5 layers of cations thick, at its crystal's own lattice, with 1 × (O added as a peroxide) on each face of the cell", "series": ["A free film of tetragonal (P4₂/nmc) ZrO2 with (101) faces, 5 layers of cations thick, at its crystal's own lattice, with both faces ended alike. What changes is the ending.", "A free film of a compound in the phase tetragonal (P4₂/nmc) with (101) faces, 5 layers of cations thick, at its crystal's own lattice, with 1 × (O added as a peroxide) on each face of the cell. What changes is the compound.", "A free film of ZrO2 with faces that come from the fluorite cube's {111}, 5 layers of cations thick, at its crystal's own lattice, with 1 × (O added as a peroxide) on each face of the cell. What changes is the phase and its face.", "A free film of tetragonal (P4₂/nmc) ZrO2 with (101) faces, 5 layers of cations thick, at its crystal's own lattice, with n × (O added as a peroxide) on each face of the cell. What changes is the number n."], "method": "Plane-wave PAW DFT in VASP 6.6.1, with static nuclei and a 600 eV cutoff, on a neutral periodic film of Zr20O42 with 14 Å of vacuum and a dipole correction. It was cut from the crystal's r²SCAN+rVV10 structure (indexed on a cell of 3.595, 3.595 and 5.204 Å at 90.0°, 90.0° and 90.0°), with a face of 7.189 × 7.275 Å at 60.4°. Energies are on a 1×2 k-mesh that is shifted off Γ. Levels are on a 2×2 one with Γ, which can miss a band's edge, and so are HSE06's energies, as differences from r²SCAN+rVV10's. One-shot HSE06 is HSE06's energy and levels on r²SCAN+rVV10's orbitals, without self-consistency. There is no vibrational energy, substrate or electrode. The learned potential PET-MAD, with an electrostatic term of ours, relaxed 369 arrangements of a face on 1 cut of the crystal, with the inside held, and then 48 whole films. It also relaxed 1 start made from the forms that like films take at another thickness or strain, in a smaller cell or in a like compound. With steps from PET-MAD, r²SCAN+rVV10 relaxed 4 structures, and this is the lowest that keeps the phase. The others ended +0.09, +0.14 and +0.25 eV from it. No larger cell was searched, and no other phase unless this film or a like one fell into it. Every atom was free, with no symmetry. The other functionals' values are single points on that structure and on its crystal's. By our own marks, a film keeps its phase if at most a twentieth of its middle layers' bonds break, as few are new, and as vectors they lie within 0.3 Å of the crystal's on average, and keep 40% of the differences between their lengths. A bond that moves by over 1.2 Å counts as broken.", "known_errors": ["We have no measured energy for this sort of ending.", "The crystals' ionisation energies in HSE06, one-shot or self-consistent, against 9 from photoemission on oxides and GaN: 7% off on average (our mark is 10%), and 3 are too large in size; the changes between them are 71% off (mark 50%), and 24 of 27 go the right way. This missed our marks.", "A search with twice the effort, from another seed, found a lower form, by over 0.02 J/m², in 3 of 34 films with an ending or moved ions that keep their phase. The largest gain was 0.09 J/m², or 8% of their mean surface energy.", "The records give the forms so found, but a film with no such start may have missed as much.", "In PBEsol, Quantum ESPRESSO's energies for each area differ from VASP's by 1.1% on average, in 82 of our bare films.", "On average over the 319 of our bare ZrO2 films that had both, one-shot HSE06 differs from self-consistent HSE06 by 0.2% in the energy for each area, +0.05 eV (+0.6%) in the ionisation energy and +0.12 eV (+2.4%) in the gap."], "thickness_at_the_crystal's_density_nm": 1.48, "r²SCAN+rVV10_phase": "Of the 64 bonds that its middle has as cut, it has broken 0, and it has made 0 new. As vectors they lie 0.05 Å from the crystal's, and have 90% of the differences between their lengths. The coordination there is 6.9. So it keeps its phase.", "energies": {"about": "The film's energy over that of its crystal and the gases, for the area of its two faces, so it's their mean. The cell takes up 1 O2, as free molecules at 0 K.", "surface_energy_J_per_m2": {"r²SCAN+rVV10": 1.438, "r²SCAN": 1.245, "PBEsol": 1.139, "LDA": 1.254, "one-shot HSE06": 1.182, "spread_as_percent_of_the_main_value": 21}, "the_compound's_usual_phase": "monoclinic (P2₁/c)", "the_film's_energy_over_that_phase's_crystal_and_the_gases_meV_per_cation": {"r²SCAN+rVV10": 469.1, "r²SCAN": 433.1, "PBEsol": 401.8, "LDA": 410.5, "one-shot HSE06": 432.1}, "its_own_crystal's_part_of_that_meV_per_cation": {"r²SCAN+rVV10": 60.9, "r²SCAN": 79.8, "PBEsol": 78.7, "LDA": 54.7, "one-shot HSE06": 96.6}, "coverage": "2.20 × (O added as a peroxide) per nm²", "energy_of_the_change_from_the_bare_film_eV": {"for": "each (O added as a peroxide)", "r²SCAN+rVV10": -0.064, "r²SCAN": 0.017, "PBEsol": -0.149, "LDA": -0.446, "one-shot HSE06": 0.063, "methods_agree_on_the_sign": "no"}}, "r²SCAN+rVV10_stress": {"about": "The film's stress beyond its crystal's, as the mean of its two faces. It's positive where a face would shrink, and x is along the cell's first axis.", "surface_stress_N_per_m": {"xx": 2.6, "yy": 3.53, "xy": 0.41}}, "levels_eV": {"the_top's_vacuum_over_the_bottom's": {"r²SCAN+rVV10": 0.0, "r²SCAN": 0.0, "PBEsol": 0.0, "LDA": 0.0}, "about_the_edges": "Against the vacuum beside each face. The film's own edges are its last filled and first empty levels, wherever in the film they lie. The crystal's edges are those of the bulk, placed by the mean potential at the middle layers' cations, so they leave out surface states and confinement.", "the_film's_own_edges": {"r²SCAN+rVV10": {"top": {"ionisation_energy": 6.8, "electron_affinity": 3.54}, "bottom": {"ionisation_energy": 6.8, "electron_affinity": 3.54}, "gap": 3.26}, "one-shot HSE06": {"top": {"ionisation_energy": 7.67, "electron_affinity": 3.03}, "bottom": {"ionisation_energy": 7.67, "electron_affinity": 3.03}, "gap": 4.63}}, "the_crystal's_edges": {"r²SCAN+rVV10": {"top": {"ionisation_energy": 8.19, "electron_affinity": 3.61}, "bottom": {"ionisation_energy": 8.19, "electron_affinity": 3.61}, "gap": 4.59}, "one-shot HSE06": {"top": {"ionisation_energy": 8.91, "electron_affinity": 3.12}, "bottom": {"ionisation_energy": 8.91, "electron_affinity": 3.12}, "gap": 5.79}}, "change_in_the_crystal's_ionisation_energy_from_the_bare_film_as_the_faces'_mean": {"r²SCAN+rVV10": 0.61, "one-shot HSE06": 0.61, "methods_agree_on_the_sign": "yes"}, "a_triplet's_energy_over_this_state_in_r²SCAN+rVV10": "about 3.3. "}, "r²SCAN+rVV10_structure": {"about": "Coordinations are Hoppe's effective ones, with their weighted bond lengths. An anion's charge is Bader's, with its hydrogens'. A face's anions are those down to 1.2 Å under its outer layer of cations.", "space_group_within_0.05_A": "P-1", "its_cut_leaves_two_like_faces": true, "the_crystal": {"coordination": 6.7, "bond_A": 2.156, "bader_charge_e": 2.69, "anions": ["8 O on 4 cations at 2.23 Å, -1.34 e"]}, "layers_of_cations_from_the_top": {"coordination": [6.1, 6.9, 6.9, 6.9, 6.1], "bond_A": [2.148, 2.165, 2.165, 2.165, 2.148], "bader_charge_e": [2.67, 2.69, 2.69, 2.69, 2.67]}, "spacings_between_them_A": [2.905, 2.952, 2.951, 2.904], "their_changes_from_the_crystal's_percent": [-1.8, -0.2, -0.2, -1.8], "each_face's_anions_and_any_foreign_ones_inside": {"top": ["4 O on 3 cations at 2.17 Å, -1.33 e", "3 O on 4 cations at 2.21 Å, -1.34 e", "1 O of a peroxide on 1 cation at 2.05 Å, -0.62 e", "1 O of a peroxide on 2 cations at 2.26 Å, -0.75 e"], "bottom": ["4 O on 3 cations at 2.17 Å, -1.33 e", "3 O on 4 cations at 2.21 Å, -1.34 e", "1 O of a peroxide on 1 cation at 2.05 Å, -0.62 e", "1 O of a peroxide on 2 cations at 2.26 Å, -0.75 e"]}, "cell_A": [[7.189, 0.0, 0.0], [3.595, 6.325, 0.0], [0.0, 0.0, 29.0]], "fractional_positions": {"O": "0.1002 0.5276 0.7592; 0.8831 0.6295 0.7396; 0.4551 0.6080 0.7275; 0.9727 0.0656 0.7250; 0.4627 0.0626 0.7242; 0.6184 0.2639 0.6818; 0.0977 0.3046 0.6790; 0.1133 0.7192 0.6742; 0.6529 0.7268 0.6712; 0.2703 0.9430 0.6343; 0.7775 0.9495 0.6289; 0.7981 0.3865 0.6234; 0.3105 0.3902 0.6219; 0.9436 0.6049 0.5820; 0.4412 0.6177 0.5797; 0.4648 0.0495 0.5721; 0.9816 0.0506 0.5714; 0.6082 0.2737 0.5304; 0.1132 0.2773 0.5298; 0.1411 0.7086 0.5212; 0.6433 0.7154 0.5198; 0.2781 0.9350 0.4800; 0.7804 0.9416 0.4787; 0.8087 0.3729 0.4701; 0.3136 0.3766 0.4695; 0.9402 0.5997 0.4285; 0.4569 0.6008 0.4278; 0.4805 0.0325 0.4202; 0.9779 0.0454 0.4179; 0.6111 0.2602 0.3780; 0.1237 0.2636 0.3765; 0.1443 0.7009 0.3710; 0.6515 0.7073 0.3656; 0.2691 0.9236 0.3287; 0.8083 0.9312 0.3257; 0.8242 0.3456 0.3209; 0.3031 0.3865 0.3181; 0.4591 0.5877 0.2757; 0.9489 0.5848 0.2749; 0.4667 0.0424 0.2724; 0.0389 0.0208 0.2602; 0.8217 0.1227 0.2408", "Zr": "0.2931 0.9134 0.7048; 0.2984 0.4155 0.7029; 0.7871 0.9284 0.7007; 0.7827 0.4234 0.6991; 0.1255 0.2474 0.6029; 0.1224 0.7481 0.6022; 0.6244 0.7501 0.6009; 0.6231 0.2479 0.6009; 0.4608 0.5758 0.5004; 0.9600 0.0774 0.5000; 0.9613 0.5728 0.4998; 0.4604 0.0745 0.4995; 0.2973 0.9002 0.3990; 0.2985 0.4025 0.3990; 0.7992 0.9022 0.3977; 0.7962 0.4029 0.3970; 0.1390 0.2269 0.3008; 0.1345 0.7219 0.2992; 0.6231 0.2350 0.2970; 0.6285 0.7371 0.2951"}}, "run_times": ["a crystal's r²SCAN+rVV10 relaxation in VASP, with steps from PET-MAD, 2 runs (12 atoms): 274 to 305 s each on 16 vCPUs (AMD EPYC).", "a search of the faces with the learned potential PET-MAD, 5 runs (60 to 62 atoms): 182 to 395 s each on 16 vCPUs (AMD EPYC, Intel Xeon).", "a film's r²SCAN+rVV10 relaxation in VASP, with steps from PET-MAD, 6 runs (60 to 62 atoms): 899 to 1,482 s each on 16 vCPUs (AMD EPYC).", "relaxations with the learned potential PET-MAD, 4 runs (60 to 62 atoms): 51 to 81 s each on 8 vCPUs (AMD EPYC, Intel Xeon).", "a film's single points in VASP, in r²SCAN+rVV10, r²SCAN, PBEsol and the LDA, with Bader's charges by critic2, 2 runs (60 to 62 atoms): 1,172 to 1,473 s each on 16 vCPUs (AMD EPYC).", "a film's r²SCAN+rVV10 single point in VASP, as a triplet (62 atoms): 5,264 s on 16 vCPUs (AMD EPYC).", "a film's one-shot HSE06 single point in VASP, after one in r²SCAN+rVV10, 2 runs (60 to 62 atoms): 1,284 to 1,900 s each on 16 vCPUs (AMD EPYC, Intel Xeon).", "a crystal's single points in VASP, in r²SCAN+rVV10, r²SCAN, PBEsol and the LDA, with Bader's charges by critic2 (12 atoms): 263 s on 8 vCPUs (AMD EPYC).", "a crystal's one-shot HSE06 single point in VASP, after one in r²SCAN+rVV10, 3 runs (12 atoms): 183 to 312 s each on 8 vCPUs (AMD EPYC).", "a crystal's single points in VASP, in r²SCAN+rVV10, r²SCAN, PBEsol and the LDA, with Bader's charges by critic2, 2 runs (12 atoms): 155 to 179 s each on 16 vCPUs (AMD EPYC).", "a molecule's r²SCAN+rVV10 relaxation in VASP, with steps from PET-MAD, and its single points in the other functionals (2 atoms): 832 s on 16 vCPUs (AMD EPYC)."]}